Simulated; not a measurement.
{"formula": "Ba6Sc2W3O18", "space_group": "R-3m", "property": "Seebeck coefficient against doping and temperature", "of": {"carriers": "holes"}, "method": {"name": "Boltzmann equation at a constant relaxation time, on r²SCAN's bands with spin–orbit coupling", "program": "The DFT code and BoltzTraP2 26.3.1", "known_error": "In our only tests with gaps over 1 eV in r²SCAN, on three oxides and TiCoSb, whose gaps reach 2.2 eV, it fell short of all 14 measured coefficients, typically by a third. Our checks add no k-points between the lines that a note describes, so a value can occasionally be off by several times what they show, above all where many bands cross near an edge, as in a supercell."}, "notes": ["Each mass is that of one parabolic band with as many holes and the same conductivity or Seebeck coefficient.", "The values without an axis are for grains of all orientations side by side.", "While one sign of carrier conducts, the coefficient depends on how the relaxation time changes with energy, and not on its length. The second set of values has scattering in proportion to the density of states, which in doped crystals missed measurements by more, nearly always falling short, and sometimes had the wrong sign.", "Doping only moves the Fermi level in the static crystal's bands, which is crude at 10²¹ per cm³. Phonon drag and polarons are left out, and whether the crystal can be so doped or so heated isn't calculated.", "The remaining notes are on the crystal's structure and ground state.", "In a wide-gap oxide of Ti, V, Nb, Ta, Mo or W, the gap in r²SCAN is typically 0 to 15% below the measured edge of absorption, by our tests."], "caution": "Some of these results are doubtful; see the notes after them.", "values": {"net_doping_per_cm3": [1e+18, 1e+19, 1e+20, 1e+21], "seebeck_coefficient_microvolt_per_K": {"300 K": [774, 576, 379, 189], "600 K": [838, 640, 442, 244], "900 K": [865, 666, 468, 269]}, "seebeck_coefficient_with_scattering_by_density_of_states_microvolt_per_K": {"300 K": [665, 467, 278, 139], "600 K": [808, 609, 413, 230], "900 K": [857, 659, 461, 267]}, "seebeck_coefficient_by_axis_microvolt_per_K": {"a": {"300 K": [781, 583, 386, 196], "600 K": [845, 646, 448, 250], "900 K": [870, 672, 473, 274]}, "c": {"300 K": [735, 537, 339, 147], "600 K": [783, 584, 386, 184], "900 K": [805, 606, 407, 206]}}, "conductivity_over_relaxation_time_1e18_per_ohm_m_s": {"300 K": [0.0068, 0.068, 0.67, 6.6], "600 K": [0.006, 0.06, 0.6, 5.9], "900 K": [0.0055, 0.055, 0.54, 5.3]}, "conductivity_over_relaxation_time_by_axis_1e18_per_ohm_m_s": {"a": {"300 K": [0.0086, 0.086, 0.85, 8.5], "600 K": [0.0081, 0.081, 0.81, 8.0], "900 K": [0.0075, 0.075, 0.75, 7.4]}, "c": {"300 K": [0.0032, 0.032, 0.32, 2.7], "600 K": [0.002, 0.02, 0.19, 1.7], "900 K": [0.0013, 0.013, 0.13, 1.2]}}, "fermi_level_below_the_valence_band_top_eV": {"300 K": [-0.16, -0.1, -0.04, 0.03], "600 K": [-0.38, -0.26, -0.14, -0.01], "900 K": [-0.62, -0.44, -0.26, -0.07]}, "conductivity_mass_in_electron_masses": {"300 K": [4.2, 4.2, 4.2, 4.3], "600 K": [4.7, 4.7, 4.7, 4.8], "900 K": [5.2, 5.2, 5.2, 5.3]}, "seebeck_mass_in_electron_masses": {"300 K": [8.8, 8.8, 8.8, 8.7], "600 K": [7.2, 7.2, 7.2, 6.9], "900 K": [5.9, 5.9, 5.9, 5.7]}, "highest_power_factor_over_relaxation_time_1e10_W_per_m_K2_s": {"300 K": 24, "600 K": 35, "900 K": 39}, "doping_at_that_power_factor_per_cm3": {"300 K": 1e+21, "600 K": 1e+21, "900 K": 1e+21}, "seebeck_coefficient_at_that_power_factor_microvolt_per_K": {"300 K": 189, "600 K": 244, "900 K": 269}, "gap_of_these_bands_eV": 3.06}, "structure": {"cell": {"a": 5.783, "c": 42.247}, "sites": [["Ba", "6c", 0, 0, 0.0858], ["Ba", "6c", 0, 0, 0.1883], ["Ba", "6c", 0, 0, 0.3627], ["Sc", "6c", 0, 0, 0.2752], ["W", "3a", 0, 0, 0], ["W", "6c", 0, 0, 0.4477], ["O", "18h", 0.1581, 0.8419, 0.9738], ["O", "18h", 0.1593, 0.8407, 0.4169], ["O", "18h", 0.1588, 0.8412, 0.5309]], "relaxed_in": "r²SCAN", "starting_structure": "a guess, made by putting other elements into another crystal's structure, and relaxing or resizing it with learned potentials"}, "ground_state": {"method": "r²SCAN", "program": "dft", "energy_above_hull_meV_per_atom": 0, "magnetic_order": "none"}, "notes_on_the_results": {"notes": ["The bands have a gap of 3.06 eV, against a gap of 3.14 eV without spin–orbit coupling.", "The sums count the calculated bands' states within 1.2 eV of the band edges, with BoltzTraP2's limit on the Fermi function's argument (fd._FD_XMAX) set to 60. For the second set, our script finds the mean squared velocity at each energy in bins of 0.005 meV, on up to eight randomly shifted k-meshes.", "BoltzTraP2 interpolated the bands from 529 k-points that symmetry leaves distinct, and misses further points near the edges by about 1 meV. The crystal's lattice planes lie up to 14.1 Å apart, so each k-point near a band edge was put on a line of 16 across the zone, at right angles to those planes. As a check, the sums were repeated with lines of half as many, and with a Fourier series that is smoother from one line to the next, each time with other random shifts. That changes the given tables of Seebeck coefficients and conductivities by 2% or less, with a coefficient's size taken as at least 86 μV/K and at most 500.", "The highest power factor is sought among the dopings of 10¹⁷ to 10²¹ per cm³ that give the coefficient the carriers' own sign, and leave the Fermi level within 0.5 eV of the gap. At 300, 600 and 900 K it is still rising at one of those limits."]}, "run_times": {"this_property": ["r²SCAN+SOC single point with band energies, 2 runs (29 atoms, 32 k-points): 24 s (bands at 14 k-points) and 96 s (bands at 75 k-points) on 16 vCPUs (Intel Xeon).", "r²SCAN+SOC single point with band energies, 3 runs (29 atoms, 32 k-points): from 1.9 min to 4.6 min (both of those: bands at 157 k-points) on 16 vCPUs (Intel Xeon), summing to 9.2 min.", "BoltzTraP2, band interpolation and Boltzmann transport, 3 runs (29 atoms, 29 bands): from 24 s (269 irreducible k-points) to 69 s (529 irreducible k-points) on 4 vCPUs (AMD EPYC), summing to 2.0 min.", "Together these used 3.1 vCPU-hours."]}}